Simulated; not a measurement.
{"formula": "ZnBeS2", "space_group": "Pmc2_1", "property": "effective masses", "method": {"name": "r²SCAN without spin–orbit coupling or phonons, as the bare bands' conductivity masses, averaged over each edge's carriers at 300 K", "program": "The DFT code and BoltzTraP2 26.3.1", "known_error": "In our tests against HSE06 with spin–orbit coupling, r²SCAN's mean masses were 8% off for the electrons of 12 semiconductors and 13% off for the holes of nine, which were mostly too light."}, "notes": ["A carrier's mass is the harmonic mean over directions.", "The distance to the next band is the least at one k-point, among the states within 0.1 eV of the edge.", "Coordinates of k are in the reciprocal axes of the conventional cell.", "The remaining notes are on the crystal's structure and ground state.", "The gap in r²SCAN is typically 20 to 30% too narrow, by our tests."], "caution": "Some of these results are doubtful; see the notes after them.", "structure": {"cell": {"a": 3.6, "b": 6.298, "c": 5.957}, "sites": [["Zn", "2a", 0, 0.1715, 0], ["Be", "2b", 0.5, 0.34, 0.4966], ["S", "2a", 0, 0.1832, 0.3899], ["S", "2b", 0.5, 0.3545, 0.853]], "relaxed_in": "r²SCAN", "starting_structure": "a calculated one from the Alexandria database"}, "values": {"electron_mass_mₑ": 0.43, "electron_masses_by_direction_mₑ": {"along b": 0.28, "along c": 0.5, "along a": 0.73}, "electron_density_of_states_mass_mₑ": 0.76, "effective_density_of_conduction_states_at_300_K_per_cm3": 1.7e+19, "conduction_bottom_at": "zone-boundary point k = (0.5, 0.5, 0)", "distance_to_the_next_conduction_band_eV": 0.22, "hole_mass_mₑ": 0.77, "hole_masses_by_direction_mₑ": {"along a": 0.36, "along c": 1.7, "along b": 1.8}, "hole_density_of_states_mass_mₑ": 0.99, "effective_density_of_valence_states_at_300_K_per_cm3": 2.5e+19, "valence_top_at": "Γ", "distance_to_the_next_valence_band_eV": 0.12}, "ground_state": {"method": "r²SCAN", "program": "dft", "energy_above_hull_meV_per_atom": 26, "magnetic_order": "none"}, "notes_on_the_results": {"notes": ["HSE06 puts the conduction bottom near k = (0.48, 0.5, 0.33), so the electrons' masses may differ from these."]}, "run_times": {"this_property": ["r²SCAN single point with band energies, 2 runs (8 atoms, 72 k-points): 13 s (bands at 163 k-points) and 20 s (bands at 81 k-points) on 4 vCPUs (AMD EPYC).", "r²SCAN single point with band energies, 4 runs (8 atoms, 72 k-points): from 5 s (bands at 278 k-points) to 10 s (bands at 251 k-points) on 16 vCPUs (AMD EPYC), summing to 31 s.", "BoltzTraP2, band interpolation and Boltzmann transport (8 atoms, 6 bands, 737 irreducible k-points): 38 s on 4 vCPUs (AMD EPYC).", "Together these used 13 vCPU-minutes."]}}